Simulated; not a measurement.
{"formula": "YWN3", "space_group": "C2/m", "property": "effective masses", "method": {"name": "r²SCAN without spin–orbit coupling or phonons, as the bare bands' conductivity masses, averaged over each edge's carriers at 300 K", "program": "The DFT code and BoltzTraP2 26.3.1", "known_error": "In our tests against HSE06 with spin–orbit coupling, r²SCAN's mean masses were 8% off for the electrons of 12 semiconductors and 13% off for the holes of nine, which were mostly too light."}, "notes": ["A carrier's mass is the harmonic mean over directions.", "The distance to the next band is the least at one k-point, among the states within 0.1 eV of the edge.", "Values are capped at 50 mₑ. A heavier mass is only rough, and the interpolation's noise can make it far too light.", "Coordinates of k are in the reciprocal axes of the conventional cell."], "caution": "The crystal's structure or ground state is in some doubt; see the notes after the results.", "structure": {"cell": {"a": 13.776, "b": 3.535, "c": 5.928, "beta": 93.2}, "sites": [["Y", "4i", 0.1424, 0, 0.3755], ["W", "4i", 0.418, 0, 0.1855], ["N", "4i", 0.0349, 0, 0.72], ["N", "4i", 0.3123, 0, 0.3588], ["N", "4i", 0.3843, 0, 0.887]], "relaxed_in": "r²SCAN", "starting_structure": "a calculated one from the Alexandria database"}, "values": {"electron_mass_mₑ": 0.49, "electron_masses_by_direction_mₑ": {"along b": 0.23, "along c": 0.59, "normal to the bc plane": "over 50"}, "electron_density_of_states_mass_mₑ": 1.6, "effective_density_of_conduction_states_at_300_K_per_cm3": 5e+19, "conduction_bottom_at": "near k = (0, 0.5, 0)", "distance_to_the_next_conduction_band_eV": 1.92, "hole_mass_mₑ": 1.7, "hole_masses_by_direction_mₑ": {"at 26° from [10−1]": 1.4, "along b": 1.8, "at 18° from [101]": 2.0}, "hole_density_of_states_mass_mₑ": 5.1, "effective_density_of_valence_states_at_300_K_per_cm3": 2.9e+20, "valence_top_at": "near k = (0.39, 0.15, −0.25)", "distance_to_the_next_valence_band_eV": 0.15}, "ground_state": {"method": "r²SCAN", "program": "dft", "energy_above_hull_meV_per_atom": 75, "magnetic_order": "none"}, "notes_on_the_results": {"notes": ["Electrons, whose edge lies at a point near k = (0, 0.5, 0): 0.23 mₑ along b, 0.59 along c and 110 normal to the bc plane, with a harmonic mean of 0.49. Their density-of-states mass, with all bands and valleys, is 1.59 mₑ. At the edge's own wavevector, the next band lies 2.04 eV higher. Among the states within 0.1 eV of the edge, that vertical distance falls to about 1.92 eV.", "The remaining notes are on the crystal's structure and ground state.", "The crystal lies 75 meV per atom above another structure of this formula, one from our own calculations in space group Pnma.", "At its size, the gap in r²SCAN is typically 20 to 40% too narrow, by our tests, and can be under half the real one."]}, "run_times": {"this_property": ["r²SCAN single point with band energies, 2 runs (10 atoms, 162 k-points): 6 s (bands at 2 k-points) and 12 s (bands at 104 k-points) on 4 vCPUs (AMD EPYC).", "r²SCAN single point with band energies, 4 runs (10 atoms, 162 k-points): from 7 s to 10 s (both of those: bands at 320 k-points) on 16 vCPUs, summing to 34 s.", "BoltzTraP2, band interpolation and Boltzmann transport (10 atoms, 4 bands, 606 irreducible k-points): 8 s on 4 vCPUs (AMD EPYC).", "Together these used 11 vCPU-minutes."]}}